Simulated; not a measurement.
{"formula": "Cs3CeHo2Te6", "space_group": "C2/m", "property": "vacancy", "of": {"defect": "Te vacancy", "site": ["Te", "4i", 0.2196, 0, 0.6911], "charge": 0}, "method": {"name": "r²SCAN+rVV10 supercell, relaxed in a fixed cell", "program": "our DFT code", "known_error": "In 25 pure metals the vacancy's energy was 0.3 eV from the measured one on average and up to 1.1 eV off, and five vacancies other than O's in compounds with a gap were 0.2 to 1.1 eV too low; no alloy or metallic compound was checked, and of magnetic compounds only two oxides, whose O vacancies were 0.3 and 0.9 eV too high."}, "notes": ["It is in an antiferromagnetic supercell of 72 atoms that repeats every 13.0 Å.", "The 4f electrons of Ho are held in the core, so a vacancy's electrons or holes can't change their number here. If they do in the real crystal, the vacancy takes less energy.", "Without a U, a semilocal functional misjudges the 4f shell of Ce. So a vacancy that changes the number of 4f electrons may be 1 eV or more off, and in an oxide one that adds to them is probably too cheap.", "In the compound the chemical potential of Te is at most its element's, and wherever it is lower, the vacancy costs less by as much.", "This functional tends to spread electrons that may really be localised, with a distortion and a deep level, and no starting structure was made to localise a single one.", "Only the neutral defect was calculated, though in a crystal with a gap a charged one may cost less.", "An element's sites are numbered in the order in which the structure lists them.", "The values leave out spin–orbit coupling.", "The remaining notes are on the crystal's structure and ground state.", "Ho is calculated as trivalent, with its 4f electrons held in the core, so their moment and levels are left out. Its PAW file is pslibrary's, regenerated with an added f projector that was set by agreement with VASP.", "r²SCAN leaves the 4f electron of trivalent Ce at the Fermi level, which can make an insulator a metal. A partly filled 4f shell has several states in r²SCAN, and a calculation can end in one that is up to 0.1 eV per atom above the lowest.", "The ground state leaves out spin–orbit coupling, which may narrow its gap.", "r²SCAN+rVV10 can choose the wrong magnetic order, or give one to a crystal that really has none."], "caution": "The crystal's structure or ground state is in some doubt; see the notes after the results.", "structure": {"cell": {"a": 7.871, "b": 13.634, "c": 9.232, "beta": 106.52}, "sites": [["Cs", "2a", 0, 0, 0], ["Cs", "4g", 0, 0.3371, 0], ["Ce", "2d", 0, 0.5, 0.5], ["Ho", "4h", 0, 0.1671, 0.5], ["Te", "4i", 0.2196, 0, 0.6911], ["Te", "8j", 0.2364, 0.328, 0.6929]], "relaxed_in": "r²SCAN+rVV10", "starting_structure": "a calculated one from the Alexandria database"}, "values": {"formation_energy_with_its_atom_put_in_its_element_eV": 4.31, "the_same_with_no_atom_moved_eV": 4.55, "element_as": "trigonal Te (space group P3_121)", "change_of_net_moment_without_the_4f_moments_of_Ho_muB": null}, "ground_state": {"method": "r²SCAN+rVV10", "program": "our DFT code", "energy_above_hull_meV_per_atom": 4, "magnetic_order_without_the_4f_moments_of_Ho": "antiferromagnetic"}, "notes_on_the_results": {"notes": ["Of the sites that DFT relaxed, the cheapest is Te1.", "Relaxing moves the nearest atoms: 2 Ho by 0.20 Å outwards; 1 Ce by 0.04 Å outwards.", "It has a net moment of 1.01 μB. This cell's electrons don't divide between the spins in whole numbers, as a lone defect's would, so its moment is unsure. The crystal's gap in r²SCAN+rVV10 is 1.00 eV, and the vacancy leaves 1.0 electrons in it, about 0.4 eV above the valence band, and 1.0 electrons in the conduction band or near it. Further filled levels lie up to about 0.2 eV above the valence band. Electrons or holes crowd the band of so small a cell, and an estimate of that, 0.11 eV, has been taken off the energy. Even so, the vacancy's energy can lie 0.5 eV from a lone one's.", "A learned potential (PET-OMat) gave DFT its first guesses, and found no other low minimum by pushing the atoms around this vacancy. Also relaxed: Te2, 0.02 eV higher (its largest move is Ho's 0.20 Å and its highest filled level lies about 1.1 eV above the valence band); another Te2, 0.03 eV higher (its largest move is Ho's 0.20 Å and its highest filled level lies about 1.1 eV above the valence band).", "The remaining notes are on the crystal's structure and ground state.", "Beside the open 4f shell of trivalent Ce, the gap in r²SCAN+rVV10 usually opens at the 4f levels, and one of this size was typically a third of HSE06's in our tests."]}, "run_times": {"this_property": ["The learned potential PET-OMat, relaxations of a supercell with a vacancy (71 atoms, 3 defect positions): 43 s on 16 vCPUs (Intel Xeon).", "Our DFT code, r²SCAN+rVV10 relaxation in a fixed cell, 4 runs (4 k-points, spin-polarised): from 2.2 min (72 atoms, 4 steps) to 10 min (71 atoms, 4 steps) on 16 vCPUs, summing to 24 min.", "Our DFT code, r²SCAN+rVV10 single point, 11 runs (spin-polarised): from 35 s (24 atoms, 24 k-points) to 13 min (71 atoms, 8 k-points) on 16 vCPUs, summing to 55 min.", "Together these used 21 vCPU-hours.", "Its runs, timed or not, include those on the perfect crystal, but not any shared ones behind its element's energy."]}}